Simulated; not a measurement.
{"formula": "Ba2ICl3", "space_group": "P-4m2", "property": "electric field gradients and quadrupole couplings", "method": {"name": "r²SCAN+rVV10", "program": "dft", "known_error": "In our tests on 74 crystals, 83 quadrupole couplings of various elements lay typically 10% from the measured ones, and within 25% four times in five, though small ones can be far off."}, "notes": ["The gradients are for atoms at rest. Vzz is the tensor's principal value of largest size. A coupling is the size of eQVzz/h, for the isotope's tabulated quadrupole moment Q (Stone, IAEA, INDC(NDS)-0833, 2021). A site's number counts its element's sites in the structure's order.", "Spin–orbit coupling is left out, which can move the gradients at and beside I. In our tests it moved some heavy elements' by next to nothing, and Bi's in Bi₂Se₃ by over half.", "The remaining notes are on the crystal's structure and ground state.", "The gap of a halide in r²SCAN+rVV10 is typically 25 to 35% too narrow, by our tests.", "With spin–orbit coupling a gap in r²SCAN+rVV10 is usually too narrow, so it needn't be nearer the real one than the gap without."], "caution": "Some of these results are doubtful; see the notes after them.", "structure": {"cell": {"a": 5.344, "c": 7.579}, "sites": [["Ba", "2g", 0, 0.5, 0.2703], ["I", "1a", 0, 0, 0], ["Cl", "1b", 0.5, 0.5, 0], ["Cl", "1c", 0.5, 0.5, 0.5], ["Cl", "1d", 0, 0, 0.5]], "relaxed_in": "r²SCAN+rVV10", "starting_structure": "a calculated one from the Open Quantum Materials Database"}, "values": {"sites": {"Ba": {"Vzz_1e21_V_per_m2": -1.89, "asymmetry": 0.89, "isotope": "137Ba", "quadrupole_coupling_size_MHz": 10.8, "highest_NQR_line_MHz": 6.05}, "I": {"Vzz_1e21_V_per_m2": 3.29, "asymmetry": 0.0, "isotope": "127I", "quadrupole_coupling_size_MHz": 54.7, "highest_NQR_line_MHz": 16.4}, "Cl1": {"Vzz_1e21_V_per_m2": 1.53, "asymmetry": 0.0, "Vzz_axis": "along c", "isotope": "35Cl", "quadrupole_coupling_size_MHz": 3.03, "highest_NQR_line_MHz": 1.52}, "Cl2": {"Vzz_1e21_V_per_m2": -0.91, "asymmetry": 0.0, "Vzz_axis": "along c", "isotope": "35Cl", "quadrupole_coupling_size_MHz": 1.81, "highest_NQR_line_MHz": 0.903}, "Cl3": {"Vzz_1e21_V_per_m2": -1.2, "asymmetry": 0.0, "Vzz_axis": "along c", "isotope": "35Cl", "quadrupole_coupling_size_MHz": 2.37, "highest_NQR_line_MHz": 1.19}}}, "ground_state": {"method": "r²SCAN+rVV10", "program": "dft", "energy_above_hull_meV_per_atom": 106, "magnetic_order": "none"}, "notes_on_the_results": {"notes": ["By Löwdin's projections, Cl1's p orbital along the axis of Vzz holds 1.85 electrons, and the two across it 1.86 each on average; Cl2's p orbital along the axis of Vzz holds 1.85 electrons, and the two across it 1.84 each on average; Cl3's p orbital along the axis of Vzz holds 1.85 electrons, and the two across it 1.84 each on average. These counts move charge from anions to cations, so they compare only between sites with like neighbours, and to about 0.03 electron. In our tests an imbalance of under 0.2 electron followed the gradient poorly.", "Where the asymmetry is near 1, Vzz's sign and axis say little."]}, "run_times": {"this_property": ["r²SCAN+rVV10 single point with electric field gradients (6 atoms, 245 k-points): 16 s on 4 vCPUs (Intel Xeon).", "r²SCAN+rVV10 single point (6 atoms, 245 k-points): 24 s on 4 vCPUs (Intel Xeon).", "Together these used 2.7 vCPU-minutes."]}}